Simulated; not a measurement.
{"formula": "Bi2ZnB2O7", "space_group": "Pba2", "property": "relaxed structure and ground state", "method": {"name": "PBE", "program": "dft", "in_general": "The crystal is relaxed with density functional theory in a plane-wave PAW code, using PBE, a GGA functional, with spin. DFT starts from a learned potential's guess (PET-MAD or PET-OMat) where that lies near the starting structure, and from the starting structure too where the guess goes far. A few collinear magnetic orders are tried wherever a moment survives, and the relaxation keeps the starting symmetry unless such an order lowers it. All this is at 0 K, for perfectly ordered crystals, without zero-point energy, spin–orbit coupling, a Hubbard U or long-range dispersion forces.", "caveats": ["Spin–orbit coupling, which is left out, may narrow this gap. In our tests on 266 insulators with bismuth, pooled over methods from PBE and r²SCAN to hybrids and G₀W₀, it took 0.45 eV off the gap in the median, and up to 1.7."]}, "values": {"volume_Å3_per_atom": 12.59, "density_g_per_cm3": 6.78, "formation_energy_eV_per_atom": -1.78, "band_gap_eV": 2.56, "least_direct_gap_eV": 2.7, "magnetic_order": "none"}, "structure": {"cell": {"a": 10.956, "b": 11.134, "c": 4.954}, "sites": [["Bi", "4c", 0.0167, 0.1882, 0.0025], ["Bi", "4c", 0.1799, 0.5334, 0], ["Zn", "4c", 0.2424, 0.2603, 0.5119], ["B", "4c", 0.0138, 0.6268, 0.4563], ["B", "4c", 0.1154, 0.9793, 0.4989], ["O", "2a", 0, 0, 0.6221], ["O", "2b", 0, 0.5, 0.3647], ["O", "4c", 0.02, 0.6404, 0.7508], ["O", "4c", 0.0879, 0.3001, 0.3324], ["O", "4c", 0.1283, 0.6733, 0.3148], ["O", "4c", 0.135, 0.021, 0.244], ["O", "4c", 0.1961, 0.9153, 0.6504], ["O", "4c", 0.2007, 0.1753, 0.844]], "relaxed_in": "PBE", "starting_structure": "a measured one from the Crystallography Open Database", "before_relaxation": {"space_group": "Pba2", "cell": {"a": 10.823, "b": 11.016, "c": 4.884}, "sites": [["Bi", "4c", 0.0155, 0.1881, 0], ["Bi", "4c", 0.1813, 0.5331, 0.002], ["Zn", "4c", 0.2403, 0.2593, 0.5101], ["B", "4c", 0.0143, 0.626, 0.4534], ["B", "4c", 0.1162, 0.9792, 0.4934], ["O", "2a", 0, 0, 0.6204], ["O", "2b", 0, 0.5, 0.3654], ["O", "4c", 0.0214, 0.6423, 0.7556], ["O", "4c", 0.0863, 0.3003, 0.3263], ["O", "4c", 0.1303, 0.672, 0.3135], ["O", "4c", 0.1362, 0.0229, 0.2442], ["O", "4c", 0.1957, 0.912, 0.6478], ["O", "4c", 0.1997, 0.1749, 0.8457]]}}, "measured": ["Measured at an unlisted temperature: a = 10.823 Å, b = 11.016 Å and c = 4.884 Å (Li et al., Crystal Growth & Design, 2009; COD 4509555). The relaxed volume is 3.8% larger. In the measured cell, the relaxed fractional coordinates put every atom within 0.04 Å of its measured place."], "notes_on_the_results": {"notes": ["Relaxed Bi₂ZnB₂O₇: space group Pba2, 48 atoms in the primitive cell, 12.59 Å³ per atom, 6.78 g/cm³", "Neighbours: Bi1 has 6 O at 2.17 to 2.82 Å [2 more O at 3.10 to 3.13 Å]. Bi2 has 6 O at 2.19 to 2.70 Å [2 more O at 3.17 to 3.24 Å]. Zn has 4 O at 1.95 to 1.98 Å [ZnO₄ tetrahedron, angles 102 to 120°]. B1 has 4 O at 1.47 to 1.53 Å. B2 has 3 O (2 at 1.36 and 1 at 1.42 Å). O1 and O2 have 2 B at 1.42 to 1.49 Å (129 to 145° apart) and 2 Bi at 2.70 to 2.82 Å. O3 and O6 have 1 B at 1.36 to 1.47 Å and 2 Bi at 2.31 to 2.56 Å. O4 has 1 B at 1.51 Å, 1 Zn at 1.96 Å and 1 Bi at 2.20 Å. O5 has 1 B at 1.53 Å, 1 Zn at 1.97 Å (B–O–Zn 122°) and 2 Bi at 2.28 and 2.70 Å. O7 has 1 B at 1.36 Å, 1 Zn at 1.98 Å (B–O–Zn 119°) and 1 Bi at 2.56 Å. O8 has 1 Zn at 1.95 Å and 2 Bi at 2.17 and 2.19 Å. The shortest Bi–B distance is 3.07 Å, Bi–Zn 3.56 Å and Bi–Bi 3.74 Å.", "Formation energy: −1.780 eV per atom, from rhombohedral Bi (space group R-3m), hcp Zn (space group P6_3/mmc), α-rhombohedral B (space group R-3m) and O₂ molecules.", "Magnetism: no moments survive from a start with parallel spins.", "Band gap (PBE): 2.56 eV, indirect, from a point near k = (0.17, 0, 0) to the zone-boundary point k = (0, 0, 0.5). The least direct gap is 2.70 eV, at the zone-boundary point k = (0, 0, 0.5). Spin–orbit coupling, which is left out, may narrow this gap. In our tests on 266 insulators with bismuth, pooled over methods from PBE and r²SCAN to hybrids and G₀W₀, it took 0.45 eV off the gap in the median, and up to 1.7. Here k is in the reciprocal axes of the conventional cell."]}, "run_times": {"this_calculation": ["The learned potential PET-MAD, first guess at the structure, which DFT may not use (48 atoms): 22 s on 4 vCPUs (AMD EPYC).", "PBE single point (48 atoms, 16 k-points, spin-polarised): 97 s on 4 vCPUs (AMD EPYC).", "PBE single point (48 atoms, 72 k-points): 48 s on 16 vCPUs (Intel Xeon).", "PBE relaxation (48 atoms, 16 k-points, 11 steps): 4.1 min on 16 vCPUs (Intel Xeon).", "PBE single point with band energies, 2 runs (48 atoms, 16 k-points): 46 s (bands at 16 k-points) and 2.2 min (bands at 54 k-points) on 16 vCPUs (Intel Xeon).", "Together these used 2.2 vCPU-hours."]}}